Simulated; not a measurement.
{"formula": "Cs2ZnFe3F12", "space_group": "C2/m", "property": "orbital make-up of the electronic states", "method": {"name": "r²SCAN+U (U = 2.5 eV on Fe), with Löwdin's projections of the states", "program": "our DFT code", "known_error": "In our tests on eleven compounds of Cr to Ni, VASP's U, which acts on other orbitals than our DFT code's, gave the d states 1 to 9 points more of the valence edge, in one made the lowest empty state another band's, and moved the d states' centre up by up to 0.4 eV and the anion's p down by up to 0.6 in the five where those were compared, while another choice of orbitals often changes a share by 10 to 60% of itself."}, "notes": ["Our DFT code projects the states on free atoms' orbitals, made orthogonal by Löwdin's method, and our own script averages over energy, so counts and shares are approximate.", "A shell's centre is the mean energy of the middle 80% of its filled states, over all its element's atoms, and its marks are the means around their 10% and 90% points. Its count includes its share of the bonds, so a formally empty shell has one too.", "What a shell has below the lowest energy that is counted, as in the 2s bands of N, O and F, is left out, so its count can be short.", "In our tests against measurement (in arXiv:1505.05245 and arXiv:2007.11150), r²SCAN put the d states of Zn and Cd 1.6 to 3.2 eV too high.", "Energies are from the valence-band top, and states are counted down to −12 eV, or −17 for Cs 5p and Zn 3d. A shell may have gaps between its marks, so its centre is a mean and needn't be a level. Weight in a distant band can pull a mark far out, and the centre too.", "The U lowers the filled states of the shell that it acts on and raises the empty ones, so these figures depend on its size.", "The shares of the highest filled and the lowest empty state are means over any states that are degenerate with them. Those within 0.3 eV can differ, since a flatter band nearby can outweigh that state.", "The rest of the states lies in shells that aren't named, such as most elements' outer s, or in no orbital, as between the atoms. Most metals' empty p shells aren't projected on, so their neighbours' counts and shares take in part of that weight.", "The empty d shell of Cs isn't projected on, so the other atoms' shares take in part of that weight.", "These states are calculated without spin–orbit coupling, which would split Cs 5p.", "The remaining notes are on the crystal's structure and ground state.", "In our tests on five chlorides and bromides, the gap in r²SCAN with a U was up to 1.5 eV too narrow. We have tested no fluoride, whose gap may be several eV too narrow.", "r²SCAN+U can choose the wrong magnetic order, or give one to a crystal that really has none.", "With a U, an order of the d orbitals can distort a crystal far more than it really does."], "caution": "The crystal's structure or ground state is in some doubt; see the notes after the results.", "structure": {"cell": {"a": 12.767, "b": 7.476, "c": 7.31, "beta": 124.74}, "sites": [["Cs", "4i", 0.3715, 0, 0.6242], ["Zn", "2a", 0, 0, 0], ["Fe", "2c", 0, 0, 0.5], ["Fe", "4e", 0.25, 0.25, 0], ["F", "4i", 0.0738, 0, 0.3242], ["F", "4i", 0.3069, 0, 0.045], ["F", "8j", 0.126, 0.1976, 0.063], ["F", "8j", 0.1272, 0.2104, 0.6876]], "relaxed_in": "r²SCAN+U (U = 2.5 eV on Fe)", "starting_structure": "a calculated one from the Alexandria database"}, "values": {"filled_shells": {"Cs 5p": {"electrons_per_atom": 6.0, "centre_eV": -8.25, "lower_mark_eV": -8.4, "upper_mark_eV": -7.6}, "Zn 3d": {"electrons_per_atom": 10.0, "centre_eV": -5.36, "lower_mark_eV": -7.0, "upper_mark_eV": -3.3}, "Fe 3d": {"electrons_per_atom": 5.7, "centre_eV": -6.47, "lower_mark_eV": -9.4, "upper_mark_eV": -1.7}, "F 2p": {"electrons_per_atom": 5.7, "centre_eV": -5.36, "lower_mark_eV": -7.6, "upper_mark_eV": -3.8}}, "shares_within_0.3_eV_of_the_valence_band_top_percent": {"Fe 3d": 95, "F 2p": 5, "the rest": 1}, "shares_within_0.3_eV_of_the_conduction_band_bottom_percent": {"Fe 3d": 92, "F 2p": 7, "the rest": 1}, "shares_of_the_highest_filled_state_percent": {"Fe 3d": 94, "F 2p": 6, "the rest": 1}, "shares_of_the_lowest_empty_state_percent": {"Fe 3d": 92, "F 2p": 7, "the rest": 1}, "other_spins_edge_below_the_valence_band_top_eV": 1.63, "other_spins_edge_above_the_conduction_band_bottom_eV": 0.01, "top_and_bottom_have_opposite_spins": false}, "ground_state": {"method": "r²SCAN+U", "program": "our DFT code", "energy_above_hull_meV_per_atom": 2, "magnetic_order": "ferrimagnetic", "kind_of_order_is_decided_in_this_method": false}, "notes_on_the_results": {"notes": ["The highest energy at which Cs 5p holds most of the states is −8.04 eV, with no empty range between that and the next filled states.", "The remaining notes are on the crystal's structure and ground state.", "The crystal's relaxation began in space group R-3m with 18 atoms in the primitive cell, and didn't keep that symmetry.", "The magnetic order is undecided, since the lowest states are too close to rank with confidence.", "The gap depends on the order: in r²SCAN+U and on the same k-points, another state, with opposed spins and no net moment, has a gap that is 0.05 eV wider.", "The electrons with a U may settle in several states, and this is the lowest that a search found in this cell."]}, "run_times": {"this_property": ["Our DFT code, r²SCAN+U single point with density of states (18 atoms, 5×5×5 k-mesh, 9×9×9 k-mesh for the density of states, spin-polarised): 3.4 min on 16 vCPUs (Intel Xeon)."]}}